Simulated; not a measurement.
{"formula": "PbMoO4", "space_group": "I4_1/a", "property": "the phonon spectrum, its stability, and the vibrational entropy and zero-point energy", "method": {"name": "harmonic phonons, starting from the crystal as relaxed in r²SCAN", "program": "dft", "settings": {"functional": "r2SCAN"}, "run_in": "r²SCAN", "as_run": ["Harmonic phonons with r²SCAN, by frozen waves at 4 distinct wavevectors, interpolated by phonopy from a superlattice that is at least 10 Å across. The LO–TO splitting is from Born charges and ε∞ found by perturbation theory with r²SCAN."], "by_quantity": ["standard entropy: r²SCAN, harmonic, at 298 K", "heat capacity: r²SCAN, harmonic, at constant volume, at 298 K", "highest phonon at Γ without LO–TO splitting: r²SCAN, harmonic"], "in_general": "Force constants come from frozen waves, after relaxing the crystal again if the functional is another, and the LO–TO splitting from Born charges. Anharmonicity is left out, so a structure that heat keeps stable can have imaginary modes. Soft modes depend strongly on the cell, and therefore on the functional. Nine in ten simple crystals' entropies lie within 6% of measured ones (76 tests; CRC Handbook; Robie and Hemingway, 1995). The DFT code gives the forces and Born charges. Our own scripts find the force constants and frequencies at the calculated wavevectors. phonopy interpolates between them, and the scripts sum over its modes."}, "notes": ["Harmonic phonons with r²SCAN, by frozen waves at 4 distinct wavevectors, interpolated by phonopy from a superlattice that is at least 10 Å across. The LO–TO splitting is from Born charges and ε∞ found by perturbation theory with r²SCAN.", "Dispersion: every mode's frequency in cm⁻¹ along three lines from Γ, in the reciprocal axes of the conventional cell, up to the wave that doubles the primitive cell. A point with * is interpolated. At ζ = 0 the modes have the field of a long wave along that line."], "values": {"has_no_imaginary_phonon_by_r²SCAN": true, "lowest_optical_phonon_at_Γ_(negative_if_imaginary)_by_r²SCAN_in_cm⁻¹": 60, "highest_phonon_at_Γ_without_the_LO_shift_by_r²SCAN_in_cm⁻¹": 884, "lowest_phonon_among_the_waves_that_double_the_cell_(negative_if_imaginary)_by_r²SCAN_in_cm⁻¹": 39, "most_imaginary_phonon_(negative_or_0_if_there_is_none)_by_r²SCAN_in_cm⁻¹": 0, "top_of_the_phonon_spectrum_by_r²SCAN_in_cm⁻¹": 895, "mean_phonon_frequency_by_r²SCAN_in_cm⁻¹": 328, "ratio_of_the_lowest_phonon_gap's_upper_edge_to_its_lower_(1_if_there_is_no_gap)_by_r²SCAN": 1.1, "zero-point_energy_by_r²SCAN_in_meV_per_atom": 61.0, "vibrational_entropy_at_298_K_by_r²SCAN_in_J/(K·mol_of_atoms)": 26.9, "harmonic_heat_capacity_at_298_K_by_r²SCAN_in_J/(K·mol_of_atoms)": 19.5}, "structure": {"origin_choice": 2, "cell": {"a": 5.455, "c": 12.067}, "sites": [["Pb", "4a", 0, 0.25, 0.125], ["Mo", "4b", 0, 0.25, 0.625], ["O", "16f", 0.1385, 0.0165, 0.7063]], "relaxed_in": "r²SCAN", "starting_structure": "a measured one from the Crystallography Open Database"}, "notes_on_the_results": {"notes": ["Stability: no mode is imaginary at the wavevectors that were calculated, and the interpolation finds none between them, though it can miss a weak instability to a uniform strain.", "At Γ the optical modes are at 60 (×2), 67, 71, 77, 81 (×2), 109 (×2), 109 (×2), 177, 196 (×2), 216, 257, 299 (×2), 315, 316, 354, 359 (×2), 370, 388, 758 (×2), 764, 766 (×2), 782, 884 and 884 cm⁻¹. That is without the field of a longitudinal wave, with which the highest is 894 cm⁻¹. The whole spectrum's top is 895 cm⁻¹.", "On the zone's boundary, where a wave doubles the cell, the lowest mode at each point is 39 cm⁻¹ at q = (0, 0, 1), 43 cm⁻¹ at q = (1/2, 0, 1/2) and 45 cm⁻¹ at q = (1/2, 1/2, 0). The softest has 64% of its kinetic energy on Pb, 19% on O and 17% on Mo, and moves the atoms mostly perpendicular to c. Here q is in the reciprocal axes of the conventional cell.", "Branches, with each element's share of their kinetic energy: 18 from 0 to 227 cm⁻¹ (45% O, 33% Pb, 22% Mo); 10 from 249 to 392 cm⁻¹ (93% O); 8 from 748 to 895 cm⁻¹ (83% O, 17% Mo). The widest gap between them spans 356 cm⁻¹. The lowest gap runs from 227 to 249 cm⁻¹, and the frequency of its upper edge is 1.10 times that of its lower edge.", "The mean frequency is 328 cm⁻¹. By element it is 67 for Pb, 281 for Mo and 405 for O. At 298 K the root-mean-square displacement along one axis, averaged over all directions, is 0.111 Å for Pb, 0.093 Å for Mo and 0.121 Å for O.", "The zero-point energy is 61.0 meV per atom, and the vibrational free energy, with it, is 17 meV per atom at 298 K, −93 at 600 K and −294 at 1000 K. At 298 K the entropy is 26.9 and the heat capacity at constant volume 19.5 J/(K·mol of atoms), which is 78% of 3R. These leave out anharmonicity and thermal expansion.", "Along (ζ, 0, 0), ζ = 0: 0 (×3), 60 (×2), 67, 71, 77, 81, 107, 109 (×2), 109, 159, 177, 196 (×2), 216, 257, 299, 315, 315, 316, 354, 359 (×2), 370, 388, 758 (×2), 764, 766, 782, 884, 884, 894; ζ = 1/2*: 39, 47, 63, 65, 67, 78, 86, 89, 97, 112, 120, 121, 154, 165, 173, 182, 191, 210, 283, 294, 302, 308, 309, 341, 357, 358, 368, 374, 749, 757, 774, 776, 799, 876, 883, 887; ζ = 1: 39 (×2), 48 (×2), 80 (×2), 91 (×2), 98 (×2), 107 (×2), 146 (×2), 166 (×2), 172 (×2), 287 (×2), 314 (×2), 344 (×2), 370 (×2), 374 (×2), 755 (×2), 769 (×2), 834 (×2), 885 (×2).", "Along (ζ, ζ, 0), ζ = 0: as above; ζ = 1/4*: 33, 38, 55, 61, 63, 69, 77, 84, 100, 108, 117, 123, 133, 166, 178, 180, 195, 223, 255, 292, 295, 315, 328, 346, 351, 355, 363, 392, 760, 762, 768, 777, 781, 878, 882, 886; ζ = 1/2: 45 (×2), 61 (×2), 70 (×2), 80 (×2), 99 (×2), 116 (×2), 157 (×2), 166 (×2), 188 (×2), 279 (×2), 313 (×2), 349 (×2), 354 (×2), 374 (×2), 765 (×2), 772 (×2), 820 (×2), 884 (×2).", "Along (0, 0, ζ), ζ = 0: 0 (×3), 60 (×2), 71, 77, 81 (×2), 109 (×2), 109 (×2), 131, 177, 196 (×2), 216, 279, 299 (×2), 315, 316, 354, 359 (×2), 386, 388, 758 (×2), 766 (×2), 782, 871, 884, 884; ζ = 1/2*: 27 (×2), 49, 52 (×2), 78, 85 (×2), 96, 101 (×2), 118, 127 (×2), 172, 186 (×2), 197, 292 (×2), 293, 323, 327, 345, 365 (×2), 379, 385, 755 (×2), 769 (×2), 800, 860, 883, 887; ζ = 1: 39 (×2), 48 (×2), 80 (×2), 91 (×2), 98 (×2), 107 (×2), 146 (×2), 166 (×2), 172 (×2), 287 (×2), 314 (×2), 344 (×2), 370 (×2), 374 (×2), 755 (×2), 769 (×2), 834 (×2), 885 (×2)."]}, "run_times": {"this_calculation": ["r²SCAN single point, 11 runs (12 atoms, 128 k-points): 8 to 44 s each on 4 vCPUs (Intel Xeon), summing to 6.5 min.", "r²SCAN single point, 32 runs (24 atoms, 64 k-points): 16 to 75 s each on 16 vCPUs, summing to 15 min.", "r²SCAN DFPT permittivity and Born charges with their ground state (12 atoms, 75 k-points, 144-point k-mesh for the field's response in a reduced basis): 99 s on 16 vCPUs (Intel Xeon).", "phonopy, phonon spectrum and thermal properties from given force constants (12 atoms): 6 s on 4 vCPUs (AMD EPYC).", "phonopy, phonon dispersion from given force constants (12 atoms): 1 s on 4 vCPUs (AMD EPYC).", "Together these used 4.9 vCPU-hours."]}}